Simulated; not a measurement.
{"formula": "Ta2Se3", "space_group": "C2/m", "property": "orbital make-up of the electronic states", "method": {"name": "r²SCAN+rVV10, with Löwdin's projections of the states", "program": "our DFT code", "known_error": "In our tests on 61 crystals, our DFT code and VASP agreed within 0.05 eV on a centre and 1 point on a share nine times in ten, but another choice of orbitals often changes a share by 10 to 60% of itself, and typically moves a centre by 0.1 eV, or by 0.3 for an early metal's d and 0.7 for a metal's p."}, "notes": ["Our DFT code projects the states on free atoms' orbitals, made orthogonal by Löwdin's method, and our own script averages over energy, so counts and shares are approximate.", "A shell's centre is the mean energy of the middle 80% of its filled states, over all its element's atoms, and its marks are the means around their 10% and 90% points. Its count includes its share of the bonds, so a formally empty shell has one too.", "Energies are from the Fermi level, and states are counted down to −17 eV. A shell may have gaps between its marks, so its centre is a mean and needn't be a level. Weight in a distant band can pull a mark far out, and the centre too.", "Densities of states are of both spins, and are converged to about 5%, except beside narrow peaks and in dips. Those at the Fermi level are averaged over about 0.1 eV, so beside a steep edge they take in its tail.", "The rest of the states lies in shells that aren't named, such as most elements' outer s, or in no orbital, as between the atoms. Most metals' empty p shells aren't projected on, so their neighbours' counts and shares take in part of that weight.", "These states are calculated without spin–orbit coupling, which would split Se 4p and Ta 5d."], "caution": "The crystal's structure or ground state is in some doubt; see the notes after the results.", "structure": {"cell": {"a": 13.468, "b": 3.329, "c": 11.851, "beta": 123.22}, "sites": [["Ta", "4i", 0.086, 0, 0.1411], ["Ta", "4i", 0.2543, 0, 0.6066], ["Se", "4i", 0.0799, 0, 0.3533], ["Se", "4i", 0.3171, 0, 0.2886], ["Se", "4i", 0.3964, 0, 0.0271]], "relaxed_in": "r²SCAN+rVV10", "starting_structure": "a calculated one from the Alexandria database"}, "values": {"filled_shells": {"Ta 5d": {"electrons_per_atom": 4.0, "centre_eV": -2.94, "lower_mark_eV": null, "upper_mark_eV": -0.7}, "Se 4p": {"electrons_per_atom": 4.3, "centre_eV": -3.79, "lower_mark_eV": -5.9, "upper_mark_eV": -1.7}}, "states_at_the_fermi_level_per_eV_per_atom": 0.16, "mean_states_per_eV_per_atom_in_ranges_from_the_fermi_level": {"−1.5 to 0 eV": 0.54, "−0.3 to 0 eV": 0.14, "0 to 0.3 eV": 0.35, "0 to 1.5 eV": 0.32}, "shares_at_the_fermi_level_percent": {"Ta 5d": 69, "Se 4p": 26, "the rest": 5}, "states_at_the_fermi_level_per_eV_per_atom_of_its_element": {"Ta 5d": 0.27, "Se 4p": 0.069}}, "ground_state": {"method": "r²SCAN+rVV10", "program": "our DFT code", "energy_above_hull_meV_per_atom": 18, "magnetic_order": "none"}, "notes_on_the_results": {"notes": ["Part of Ta 5d lies far down, among the s bands, which pull its lower mark down to −8.3 eV, so that isn't given as a value.", "Within 1.5 eV of the Fermi level the density of states, per eV and atom and averaged over about 0.1 eV, is highest (0.94) at −1.40 eV. It stays above half of that from −1.98 to −0.58 eV, which reaches beyond those 1.5 eV. Within 1.5 eV of the Fermi level it is lowest (0.11) at −0.10 eV.", "The remaining notes are on the crystal's structure and ground state.", "Another structure of this formula, one built by analogy with a form of Nb₂Te₃, in space group C2/m too but with its atoms arranged differently, lies 16 meV per atom below the crystal.", "Another structure of this formula, one from the Materials Project in space group P2_1/m, lies 11 meV per atom below the crystal."]}, "run_times": {"this_property": ["Our DFT code, r²SCAN+rVV10 single point with density of states (10 atoms, 11×11×11 k-mesh, 21×21×21 k-mesh for the density of states): 4.2 min on 16 vCPUs (AMD EPYC)."]}}